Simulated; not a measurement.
{"formula": "Ba3Ca2Au2", "space_group": "C2/m", "property": "electric field gradients and quadrupole couplings", "method": {"name": "r²SCAN", "program": "dft", "known_error": "In our tests on 74 crystals, 83 quadrupole couplings of various elements lay typically 10% from the measured ones, and within 25% four times in five, though small ones can be far off."}, "notes": ["The gradients are for atoms at rest. Vzz is the tensor's principal value of largest size. A coupling is the size of eQVzz/h, for the isotope's tabulated quadrupole moment Q (Stone, IAEA, INDC(NDS)-0833, 2021). A site's number counts its element's sites in the structure's order. The gradients are calculated with harder PAW data than usual, which can change the gradients at elements other than Au by about a tenth.", "Spin–orbit coupling is left out, which can move the gradients at and beside Au. In our tests it moved some heavy elements' by next to nothing, and Bi's in Bi₂Se₃ by over half."], "caution": "Some of these results are doubtful; see the notes after them.", "values": {"sites": {"Ba1": {"Vzz_1e21_V_per_m2": 8.0, "asymmetry": 0.42, "isotope": "137Ba", "quadrupole_coupling_size_MHz": 45.7, "highest_NQR_line_MHz": 23.5}, "Ba2": {"Vzz_1e21_V_per_m2": -1.9, "asymmetry": 0.7, "isotope": "137Ba", "quadrupole_coupling_size_MHz": 10.8, "highest_NQR_line_MHz": 5.84}, "Ca": {"Vzz_1e21_V_per_m2": 1.8, "asymmetry": 0.43, "isotope": "43Ca", "quadrupole_coupling_size_MHz": 1.77, "highest_NQR_line_MHz": 0.373}}}, "structure": {"cell": {"a": 14.359, "b": 4.235, "c": 10.3, "beta": 115.94}, "sites": [["Ba", "2a", 0, 0, 0], ["Ba", "4i", 0.1137, 0, 0.4291], ["Ca", "4i", 0.3139, 0, 0.1801], ["Au", "4i", 0.3135, 0, 0.7651]], "relaxed_in": "r²SCAN", "starting_structure": "a calculated one from the Alexandria database"}, "ground_state": {"method": "r²SCAN", "program": "dft", "energy_above_hull_meV_per_atom": 40, "magnetic_order": "none"}, "notes_on_the_results": {"notes": ["By Löwdin's projections, Au's d orbitals hold 9.69 electrons, and dxy + dx²−y² − (dxz + dyz)/2 − dz² is 0.00, with z along the axis of Vzz. These counts move charge from anions to cations, so they compare only between sites with like neighbours, and to about 0.03 electron. A positive imbalance makes Vzz more positive, but uneven p orbitals, which aren't counted, often outweigh it.", "At Ba1, Ba2 and Ca, a coarser mesh of k-points may change the gradient by up to a quarter, or by 0.04 × 10²¹ V/m² where it is small."]}, "run_times": {"this_property": ["r²SCAN single point with electric field gradients, 2 runs (7 atoms, 800 eV cutoff): 51 s (735 k-points) and 91 s (1,470 k-points) on 16 vCPUs (AMD EPYC).", "r²SCAN single point (7 atoms, 400 k-points): 14 s on 16 vCPUs (AMD EPYC).", "Together these used 42 vCPU-minutes."]}}